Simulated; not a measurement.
{"formula": "BaAgZr2F11", "space_group": "I4_1/a", "property": "vacancy", "of": {"defect": "Ag vacancy", "charge": 0}, "method": {"name": "r²SCAN supercell, relaxed in a fixed cell", "program": "dft", "known_error": "In 25 pure metals the vacancy's energy was 0.3 eV from the measured one on average and up to 1.1 eV off, and five vacancies other than O's in compounds with a gap were 0.2 to 1.1 eV too low; no alloy or metallic compound was checked, and of magnetic compounds only two oxides, whose O vacancies were 0.3 and 0.9 eV too high."}, "notes": ["It is in a supercell of 120 atoms that repeats every 11.6 Å.", "In the compound the chemical potential of Ag is at most its element's, and wherever it is lower, the vacancy costs less by as much.", "Only the neutral defect was calculated, though in a crystal with a gap a charged one may cost less.", "The remaining notes are on the crystal's structure and ground state.", "r²SCAN puts Cu's and Ag's filled d levels too high, so such a compound's gap is typically 1 to 2 eV too narrow, and can close."], "caution": "Some of these results are doubtful; see the notes after them.", "structure": {"origin_choice": 2, "cell": {"a": 8.228, "c": 24.222}, "sites": [["Ag", "8e", 0, 0.25, 0.0042], ["Ba", "8e", 0, 0.25, 0.5373], ["Zr", "16f", 0.1407, 0.0351, 0.8739], ["F", "8e", 0, 0.25, 0.372], ["F", "16f", 0.0695, 0.0436, 0.0764], ["F", "16f", 0.0714, 0.036, 0.1738], ["F", "16f", 0.1077, 0.4327, 0.4516], ["F", "16f", 0.123, 0.4452, 0.2999], ["F", "16f", 0.1148, 0.4418, 0.6282]], "relaxed_in": "r²SCAN", "starting_structure": "a guess, made by putting other elements into another crystal's structure, and relaxing or resizing it with learned potentials"}, "values": {"formation_energy_with_its_atom_put_in_its_element_eV": 1.01, "the_same_with_no_atom_moved_eV": 1.35, "element_as": "fcc Ag (space group Fm-3m)", "change_of_net_moment_muB": null}, "ground_state": {"method": "r²SCAN", "program": "dft", "energy_above_hull_meV_per_atom": 0, "magnetic_order": "none"}, "notes_on_the_results": {"notes": ["In the unrelaxed cell, electrons or holes crowd the bands, for which our own rough estimate has taken 0.64 eV off. Without such corrections, relaxing gains 0.57 eV.", "Relaxing moves the nearest atoms: 6 F by 0.02 Å outwards on average.", "It has no moment in this cell, where both spins share an odd number of electrons equally, though a lone vacancy would have at least one unpaired. A state with 0.7 μB lies 0.06 eV lower in this cell. It was set aside, since it lies higher once each has its estimated correction for band filling. That estimate is rough for such a vacancy, so its moment is unsure. The crystal's gap in r²SCAN is 4.09 eV, and the vacancy leaves 1.0 holes in the valence band or near it. Electrons or holes crowd the band of so small a cell, and an estimate of that, 0.40 eV, has been taken off the energy. Even so, the vacancy's energy can lie 0.5 eV from a lone one's.", "Many real oxides, nitrides and halides trap a hole on one or two anions beside a cation's vacancy, and a functional without exact exchange tends to spread it. So such a vacancy's empty levels may lie much deeper in the gap, and nothing here shows that it is a shallow acceptor.", "A learned potential (PET-OMat) gave DFT its first guess, and found no other low minimum by pushing the atoms around this vacancy."]}, "run_times": {"this_property": ["The learned potential PET-OMat, relaxations of a supercell with a vacancy (119 atoms, 1 defect position): 54 s on 16 vCPUs (Intel Xeon).", "r²SCAN relaxation in a fixed cell, 3 runs (6 k-points): from 65 s (119 atoms, spin-polarised, 2 steps) to 2.7 min (119 atoms, 7 steps) on 16 vCPUs, summing to 5.4 min.", "r²SCAN single point, 5 runs: from 26 s (60 atoms, 24 k-points) to 2.8 min (119 atoms, 6 k-points, spin-polarised) on 16 vCPUs (Intel Xeon), summing to 9.6 min.", "r²SCAN single point (60 atoms, 12 k-points): 34 s on 4 vCPUs (Intel Xeon).", "Together these used 4.3 vCPU-hours.", "Its runs, timed or not, include those on the perfect crystal, but not any shared ones behind its element's energy."]}}